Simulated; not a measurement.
{"material": "amorphous Y₀.₇Zr₀.₃O₁.₆₅ on GaN", "family": "amorphous insulators on GaN and silicon carbide", "design": {"channel": "GaN", "host": "Y", "guest": "Zr", "share": 0.3, "nitrogen": 0}, "what": "band alignment of amorphous Y₀.₇Zr₀.₃O₁.₆₅ on GaN(0001)", "method": "The line-up is the mean of 10 stacks in r²SCAN, and the insulator's edges are the median of 6 vibrating cells in dielectric-dependent PBE0. All were quenched with the learned potential PET-MAD. The channel's edges are HSE06's, with spin–orbit coupling. The code is our DFT code, but for the channel's lattice and spin–orbit shift and the permittivity, which are VASP's. The interfaces are abrupt, with no interlayer. A stack has a gap if r²SCAN gives it over 0.3 eV at its one k-point. The others are averaged in, and the barriers are unsound if they are the majority. The optical permittivity is from r²SCAN in VASP.", "check_against_measurements": {"summary": "Barriers for holes were compared with 18 photoemission values from three groups, mostly of simple oxides on GaN. A change of insulator within one group's values was 0.63 eV off, against 1.03 eV for predicting no change, but among the metal oxides alone it was hardly better than predicting no change. Barriers for electrons failed the same check (1.6 eV off, no better than no change), and oxynitrides, the interface's own dipole and the other properties are unchecked.", "properties": {"barrier for holes": {"bar": "missed, with an error in a change of 0.63 eV, where 0.5 was allowed and predicting no change gives 1.03", "least_change_taken_as_resolved": "0.65 eV"}}, "failed": {"barrier for electrons": "an error in a change of 1.63 eV, against a bar of 0.50 and 1.60 for predicting no change"}}, "known_limit": "Against 12 measured cases on GaN and SiC, ten of this method's conduction edges were within about 0.8 eV, as often high as low. MgO's was about 3 eV too low, and that of an oxide of Al and Ti 1.5 eV too high. So a change in the barrier for electrons between insulators was no better than predicting none.", "caveats": ["By our own rule, a cell is partly crystallised if its cations' strongest Bragg peak is over half a perfect crystal's. Glassy ones have 0.15 to 0.4 of it, and some lie between.", "The hybrid's gaps of these glasses can miss those of real films by about 2 eV either way. Silica's is 9.9 eV against a measured 8.9 (Afanas'ev and Stesmans, 2000), and MgO's barriers on GaN are 2.3 eV for holes and 0.1 for electrons, against a measured 1.2 and 2.8 (Supardan and colleagues, 2019)."], "percent_of_stacks_with_a_gap": 100.0, "channel_gap_ev": 3.154, "values": {"electron_barrier_ev": 1.607, "hole_barrier_ev": 1.27, "insulator_gap_ev": 6.031, "density_g_cm3": 5.085, "optical_permittivity": 3.978}, "standard_errors_of_sampling": {"electron_barrier_ev": 0.138, "hole_barrier_ev": 0.136, "insulator_gap_ev": 0.048, "density_g_cm3": 0.031, "optical_permittivity": 0.028}, "partly_crystallised_but_counted_with_the_rest": {"stacks": "3 of 10", "cells_of_the_glass": "0 of 6"}, "definitions": "The barrier for holes is the channel's valence edge less the insulator's, and that for electrons is the insulator's conduction edge less the channel's. By our own rule, the glass's valence edge passes over one filled level for every 20 anions, which in oxides usually puts it 0.2 to 0.7 eV under the highest, and with nitrogen can put it further. Its conduction edge passes over up to as many empty levels that are spread over fewer than ten atoms.", "run_times": ["r²SCAN and HSE06 on the channel's crystal in our DFT code (4 atoms): 11 s on 16 vCPUs (Intel Xeon).", "melt, quench and vibrations of the glass with PET-MAD, 6 runs (98 atoms): 1,967 to 2,085 s each on 4 vCPUs (AMD EPYC).", "r²SCAN relaxation of the glass in our DFT code, 6 runs (98 atoms): 103 to 769 s each on 16 vCPUs (AMD EPYC, Intel Xeon).", "levels of the glass in our DFT code, once with HSE06 and twice with dielectric-dependent PBE0, 6 runs (98 atoms): 238 to 758 s each on 16 vCPUs (AMD EPYC, Intel Xeon).", "melt and quench of the insulator on the channel with PET-MAD, 10 runs (283 atoms): 1,321 to 1,735 s each on 16 vCPUs (AMD EPYC).", "r²SCAN relaxation of the stack in our DFT code, 10 runs (373 atoms): 359 to 1,157 s each on 16 vCPUs (AMD EPYC, Intel Xeon)."]}